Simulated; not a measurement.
{"formula": "Fe8Ir", "space_group": "I4/mmm", "property": "optical response and colour of a metal", "method": {"name": "r²SCAN", "program": "dft", "known_error": "In our tests on 21 metals, its reflectance near 633 nm missed the measured one by 4 percentage points in the median, but by 19 to 28 in copper, TiN and AuAl₂, and in an earlier test by 38 in VN."}, "notes": ["The spectrum is that of independent particles, without local fields or spin–orbit coupling. The free electrons' damping isn't calculated, but taken as 0.1 eV. The transitions between bands are smeared by 0.1 eV, and their lifetimes, which would smooth peaks and dips, are left out.", "A reflectance is a flat surface's at normal incidence, and the colour is that of its mirror reflection in daylight. They and ε are means over polarisations. The film is free-standing and has that mean ε, and the sunlight is AM1.5G. The sphere is far smaller than the wavelength, and a value for a range is a mean over photon energy. The dip is the lowest clear local minimum from 390 to 750 nm, and its place is only rough.", "These are the figures of the magnetic order that is given, and can change much with that order. The plasma energy and colour can be far off if the moments are false.", "The lowest plasmon is taken as the first energy at which ε₁ rises through zero with an ε₂ under 2, or under 5 if that zero is sharp. The strongest peak of energy loss can lie far higher. Over 8 eV ε₁ often grazes zero, so the plasmon can be many eV wide, and another zero could have counted. Its energy hasn't been tested against measurement.", "The remaining notes are on the crystal's structure and ground state.", "r²SCAN puts the magnetic metals Cr, Fe and Co too low in energy beside many of their compounds, so one that has been made can seem unstable, most of all where that element is among its competing phases.", "r²SCAN can give a metal moments that are too large, or that the real one lacks, and can choose the wrong order."], "values": {"unscreened_plasma_energy_of_free_electrons_eV": 5.29, "least_unscreened_plasma_energy_over_polarisations_eV": 5.14, "polarisation_of_plasmon_and_onset": "none, as they are those of the mean ε", "lowest_plasmon_eV": 15.87, "interband_onset_eV": null, "reflectance_percent": {"450 nm": 51, "550 nm": 53, "633 nm": 56, "650 nm": 56}, "permittivity_at_633_nm": {"ε1": -1.9, "ε2": 20}, "dip_in_reflectance": {"wavelength_nm": 400, "reflectance_percent": 49}, "interband_ε2": {"0.5 eV": 58, "0.75 eV": 39, "1 eV": 33, "1.25 eV": 27, "1.5 eV": 24, "2 eV": 19, "3 eV": 16, "5 eV": 6.7}, "plasmonic_quality_−ε1/ε2_at_633_nm": 0.09, "colour_CIELAB": {"L*": 78, "a*": 0, "b*": 3, "C*": 3}, "sunlight_absorbed_by_an_opaque_piece_percent": 39, "daylight_through_a_10_nm_film_percent": 23, "width_of_hyperbolic_range_eV": 0.0, "absorption_of_a_small_sphere_in_water_um2_per_um3": {"400 to 700 nm": 14, "700 to 1350 nm": 5.2}, "mean_interband_ε2_from_800_to_2500_nm": 34}, "structure": {"cell": {"a": 8.709, "c": 2.894}, "sites": [["Fe", "8h", 0.33, 0.33, 0], ["Fe", "8i", 0.3355, 0, 0], ["Ir", "2a", 0, 0, 0]], "relaxed_in": "r²SCAN", "starting_structure": "a calculated one from the Alexandria database"}, "ground_state": {"method": "r²SCAN", "program": "dft", "energy_above_hull_meV_per_atom": 6, "magnetic_order": "ferromagnetic"}, "notes_on_the_results": {"notes": ["The free electrons' plasma energy is 5.29 eV (5.1 across c and 5.6 along c). The mean ε₁ first rises through zero at 2.53 eV, but with an ε₂ of 17 that is too damped to count as a plasmon. The lowest zero that is sharp, or has little loss, is the plasmon at 15.87 eV.", "Up to 8 eV, the mean ε₂ of the transitions between bands has a local peak of 20 at 3.6 eV. It is already over 1 at 0.3 eV, the lowest energy that is looked at, so no onset is given. A clear window, in which it stays under 1 just above the plasmon, is looked for only where the plasmon lies under 5 eV.", "At 633 nm, depending on the polarisation, it reflects 55% across c and 57% along c, a contrast of 3 points by the unrounded values.", "The absorption of a small sphere of it in water has no strong, clear peak between 0.5 and 5 eV, but rises to 78 μm² per μm³ by 5 eV. The sphere's plasmon needs ε₁ near −3.5 and a small ε₂.", "From 2.46 eV to 3.02 eV, ε₁ is negative for one polarisation and positive for another, and that is the widest of several such stretches. But to count as hyperbolic it has to be larger in size than ε₂ in both, and no such range is 0.05 eV wide. Within that stretch it comes nearest at 2.92 eV, where ε is 0.89 + 16i across c and −0.98 + 16i along c."]}, "run_times": {"this_property": ["r²SCAN single point with independent-particle optics (9 atoms, 768 k-points, 81 empty bands, spin-polarised): 26 min on 4 vCPUs (AMD EPYC)."]}}